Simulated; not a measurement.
{"formula": "CuMnInTe3", "space_group": "Cm", "property": "surface energy and band edges", "of": {"face": "(2 0 1)", "terminations": ["Te, with Te at 0.13 Å, Te at 0.30 Å and CuMn at 1.01 Å beneath it as cut", "In, with CuMn at 0.12 Å beneath it as cut"]}, "method": {"name": "r²SCAN+rVV10 on a slab", "program": "dft"}, "notes": ["The cut breaks 2.0 Cu–Te (2.59 Å), 2.0 In–Te (2.77 Å) and 2.0 Mn–Te (2.74 Å) bonds per nm², for the two new faces together.", "The slab's two sides differ, so its energy and stress are their means, and any pair of numbers is in the order of the terminations.", "The slab is bare and stoichiometric. A learned potential (PET-OMat) chose its cut.", "The values leave out spin–orbit coupling.", "The remaining notes are on the crystal's structure and ground state.", "Without a U, the gap in r²SCAN+rVV10 of a compound with moments on an open d shell can be several times too narrow.", "r²SCAN+rVV10 can choose the wrong magnetic order, or give one to a crystal that really has none."], "caution": "Some of these results are doubtful; see the notes after them.", "structure": {"cell": {"a": 14.604, "b": 4.397, "c": 6.221, "beta": 115.18}, "sites": [["Cu", "2a", 0, 0, 0], ["Mn", "2a", 0.3388, 0, 0.3271], ["In", "2a", 0.6647, 0, 0.6404], ["Te", "2a", 0.161, 0, 0.924], ["Te", "2a", 0.4959, 0, 0.2074], ["Te", "2a", 0.8464, 0, 0.5891]], "relaxed_in": "r²SCAN+rVV10", "starting_structure": "a calculated one from the Materials Project", "slab": {"atoms": 60, "thickness_A": 18.0, "surface_cell": {"a": 8.79, "b": 11.64, "gamma": 79.2}}}, "values": {"mean_surface_energy_J_per_m2": null, "ionisation_energy_eV": null, "electron_affinity_eV": null}, "ground_state": {"method": "r²SCAN+rVV10", "program": "dft", "energy_above_hull_meV_per_atom": 24, "magnetic_order": "antiferromagnetic"}, "notes_on_the_results": {"notes": ["As cut, the slab has an electric field inside, from a polar cut or from charge that passes between its sides, and it wasn't relaxed. Another termination of this face needn't have one. Such a field tilts a slab's levels, and makes its energy depend on its thickness. So its figures are unreliable, and none is given as a value."], "on_the_method": {"known_error": "None applies, since it gives no value."}}, "run_times": {"this_property": ["The learned potential PET-OMat, first guess at the structure, which DFT may not use (12 atoms): 6 s on 4 vCPUs (AMD EPYC).", "The learned potential PET-OMat, screening and relaxations of candidate slabs, 5 runs (at most 96 atoms): from 27 s (1 face) to 5.8 min (15 faces) on 16 vCPUs, summing to 9.9 min.", "r²SCAN+rVV10 relaxation in a fixed cell, 2 runs (3 k-points, spin-polarised, cell with vacuum): 3.5 min (60 atoms, 7 steps) and 8.0 min (96 atoms, 6 steps) on 16 vCPUs (Intel Xeon).", "r²SCAN+rVV10 single point, 30 runs (spin-polarised): from 14 s (12 atoms, 44 k-points) to 39 min (60 atoms, 35 k-points, cell with vacuum) on 16 vCPUs, summing to 2.7 h.", "r²SCAN+rVV10 single point with band energies, 2 runs (spin-polarised): 9 s (12 atoms, 24 k-points, bands at 1 k-point) and 14 min (96 atoms, 4 k-points, bands at 11 k-points, cell with vacuum) on 16 vCPUs (Intel Xeon).", "HSE06 single point with band energies (12 atoms, 24 k-points, bands at 5 k-points, spin-polarised): 85 s on 16 vCPUs (Intel Xeon).", "HSE06 single point (60 atoms, 2 k-points, spin-polarised, cell with vacuum): 7.9 min on 16 vCPUs (Intel Xeon).", "Together these used 54 vCPU-hours.", "These runs were for 9 cuts of its faces together."]}}